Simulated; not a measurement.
{"formula": "Ba2NiMoO6", "space_group": "Fm-3m", "property": "magnetic ground state among collinear orders", "method": {"name": "r²SCAN+U (U = 2.4 eV on Ni and 2.7 eV on Mo)", "program": "dft", "known_error": "On oxides and halides with a U in our tests, it told rightly whether a magnet has a net moment or is an antiferromagnet in 158 of 184, missed measured ordered moments by 0.3 μB on average, and gave an order to 10 of 11 that really have none."}, "notes": ["The moments are spins alone, and a site's is that within a sphere whose radius is about 0.4 of its atom's shortest bond.", "In our tests on oxides of divalent Mn or Ni, the gap in r²SCAN with a U was mostly too narrow, by up to 1.8 eV."], "caution": "Some of these results are doubtful; see the notes after them.", "values": {"magnetic_order": "antiferromagnetic", "kind_of_order_is_decided_in_this_method": true, "net_moment_μB_per_formula_unit": 0.0, "site_moments_μB": {"Ni": [1.72, -1.72]}, "list_of_orders": [{"order": "the ground state's order (spins opposed in half of the Ni–Ni pairs at 5.70 Å)", "energy_meV_per_magnetic_atom": -14.2}, {"order": "spins opposed in 2/3 of the Ni–Ni pairs at 5.70 Å", "energy_meV_per_magnetic_atom": -1.5}, {"order": "parallel spins", "energy_meV_per_magnetic_atom": 0}, {"order": "no moments", "energy_meV_per_magnetic_atom": 2398}]}, "structure": {"cell": {"a": 8.068}, "sites": [["Ba", "8c", 0.25, 0.25, 0.25], ["Ni", "4a", 0, 0, 0], ["Mo", "4b", 0.5, 0.5, 0.5], ["O", "24e", 0.2613, 0, 0]], "relaxed_in": "r²SCAN+U (U = 2.4 eV on Ni and 2.7 eV on Mo)", "starting_structure": "a measured one from the Crystallography Open Database"}, "measured": ["The measured magnetic order of its Ni atoms is antiferromagnetic, k = (1/2, 1/2, 1/2), by neutron diffraction, on a powder, at low temperature (Martínez‐Lope et al., European Journal of Inorganic Chemistry, 2003).", "The measured ordered moment of its Ni atoms is 2.04 μB, by neutron diffraction, on a powder (quoted by Eriksson et al., Ferroelectrics, 2006).", "A real order can be non-collinear, or repeat over a longer distance than any of the few arrangements that are calculated.", "An ordered moment that is measured by neutrons includes the orbital part, and in an antiferromagnet is lowered by zero-point fluctuations of the spins, while a calculated one is the spin within a sphere."], "ground_state": {"method": "r²SCAN+U", "program": "dft", "energy_above_hull_meV_per_atom": 0}, "notes_on_the_results": {"notes": ["By their coarse meshes of k-points, the list's energies can be several meV off.", "Spins are opposed in half of the Ni–Ni pairs at 5.70 Å and in all at 8.07 Å. The spins form alternating (111) layers, 4.7 Å apart.", "This is the lowest state found from four collinear starts. The list's distances and energies, per Ni, are from rougher runs with fewer k-points, on the structure relaxed from parallel spins. With the full k-points, and relaxed only where that promised a gain, this state lies 14.3 meV per Ni below parallel spins. In the list, the state at +2398 is a metal."]}}